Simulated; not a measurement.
{"formula": "MgTi", "space_group": "Pmmn", "property": "relaxed structure and formation energy", "method": {"name": "r²SCAN", "program": "dft", "known_error": "On alloys and other crystals with few anions or none in our tests, it missed measured formation enthalpies by 0.05 eV per atom and volumes by 1.5% on average. Its competing phases and elements may have used any of our builds. Put on one zero, their energies agreed within 0.13 meV per atom in nine of ten, but about one magnetic run in fifty ended in another state."}, "notes": ["A learned potential took the relaxation's first steps, and DFT finished it. No distortion of lower symmetry was looked for, except any that an order of spins or orbitals brings, so the crystal may be unstable against one.", "The hull is built from a list of measured and predicted phases of these elements, in the same method. Most of those were relaxed by a learned potential and then loosely by DFT, which in a few left the potential's cell as it was.", "In our tests the cohesive energies of 22 transition metals missed by 0.4 eV per atom on average, and a compound carries its elements' errors in proportion.", "The states at the Fermi level are averaged over about 0.1 eV.", "A label such as Mg1 counts that element's sites, in the structure's order.", "The formation energy is relative to hcp Mg and ω-Ti (lower in r²SCAN than its usual form).", "The relaxed crystal is itself among the listed phases, one from the Materials Project.", "r²SCAN can give a metal moments that are too large, or that the real one lacks, and can choose the wrong order."], "caution": "Some of these results are doubtful; see the notes after them.", "structure": {"origin_choice": 2, "cell": {"a": 2.93, "b": 4.883, "c": 10.955}, "sites": [["Mg", "2a", 0.25, 0.25, 0.0591], ["Mg", "2b", 0.25, 0.75, 0.211], ["Ti", "2a", 0.25, 0.25, 0.5409], ["Ti", "2b", 0.25, 0.75, 0.6785]], "relaxed_in": "r²SCAN", "before_relaxation": {"source": "a calculated one from the Open Quantum Materials Database", "space_group": "Pmmn", "origin_choice": 2, "cell": {"a": 2.926, "b": 4.888, "c": 10.88}, "sites": [["Mg", "2a", 0.25, 0.25, 0.0594], ["Mg", "2b", 0.25, 0.75, 0.214], ["Ti", "2a", 0.25, 0.25, 0.5377], ["Ti", "2b", 0.25, 0.75, 0.6781]]}}, "values": {"formation_energy_eV_per_atom": 0.055, "energy_above_hull_meV_per_atom": 55, "cohesive_energy_eV_per_atom": 3.14, "band_gap_eV": 0.0, "states_at_fermi_level_per_eV_per_atom": 0.49, "unenhanced_sommerfeld_coefficient_mJ_per_K2_per_mol_of_atoms": 1.14, "density_g_per_cm3": 3.06, "volume_Å3_per_atom": 19.59, "magnetic_order": "antiferromagnetic", "kind_of_order_is_decided_in_this_method": false, "net_moment_μB_per_formula_unit": 0.0, "dimensions_of_bonding": 3, "is_polar": false, "nearest_neighbours_Å": {"Ti–Ti": 2.81, "Mg–Mg": 2.93}, "neighbours": {"Mg1": "10 Mg at 2.93 to 3.30 Å and 2 Ti at 3.23 Å [anticuboctahedron]", "Mg2": "6 Mg (2 at 2.93, 2 at 2.95 and 2 at 3.30 Å) and 6 Ti at 3.09 Å [anticuboctahedron]", "Ti1": "10 Ti at 2.81 to 2.98 Å and 2 Mg at 3.09 Å [anticuboctahedron]", "Ti2": "6 Ti (2 at 2.81, 2 at 2.87 and 2 at 2.93 Å) and 6 Mg (4 at 3.09 and 2 at 3.23 Å) [anticuboctahedron]"}, "lowest_mixture_of_other_formulas": [{"formula": "Mg", "share_of_atoms": 0.5}, {"formula": "Ti", "share_of_atoms": 0.5}], "energy_above_that_mixture_meV_per_atom": 55}, "notes_on_the_results": {"notes": ["Another structure of this formula, one from Alexandria in space group Cmme, lies 27 meV per atom below the crystal. That structure has a formation energy of 0.028 eV per atom and 19.5 Å³ per atom, and is listed with 4 atoms in its primitive cell. On its own mesh of k-points, that structure's gap is zero in r²SCAN.", "The magnetic order is undecided, since the lowest states are too close to rank with confidence.", "In its magnetic order, a distortion shifts atoms by up to 0.03 Å, which is averaged out in the structure that is given."]}, "run_times": {"relaxation_and_ground_state": ["The learned potential PET-MAD, first guess at the structure, which DFT may not use (8 atoms): 13 s on 4 vCPUs (Intel Xeon).", "r²SCAN single point, 7 runs (8 atoms): from 8 s (216 k-points, light settings) to 26 s (216 k-points, spin-polarised, light settings) on 4 vCPUs (Intel Xeon), summing to 2.0 min.", "r²SCAN single point, 12 runs (spin-polarised): from 5 s (16 atoms, 108 k-points, light settings) to 3.0 min (32 atoms, 144 k-points) on 16 vCPUs, summing to 6.1 min.", "r²SCAN relaxation, 4 runs (spin-polarised, 5 steps): from 13 s (16 atoms, 120 k-points) to 2.1 min (32 atoms, 72 k-points) on 16 vCPUs, summing to 3.8 min.", "r²SCAN single point with band energies (32 atoms, 144 k-points, bands at 217 k-points, spin-polarised): 4.7 min on 16 vCPUs (Intel Xeon).", "Together these used 4.0 vCPU-hours."]}}